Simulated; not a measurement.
{"formula": "HgZnTe2", "space_group": "P-4m2", "property": "point defect", "of": {"defect": "Co on Zn's site"}, "method": {"name": "HSE06 supercell at one k-point, with the atoms held where r²SCAN+rVV10 left them after a search in PBEsol, and corrected for its size", "program": "VASP 6.6.1, with our DFT code for the band gap and the permittivities, and pydefect 0.10.1 for the correction", "known_error": "Twelve levels of V to Ni in five semiconductors, none an oxide or halide, lay 0.2 eV too near the valence band on average and up to 0.75."}, "notes": ["Where Co has a partly filled d or f shell, its levels are less sure, since its structures and spins come from semilocal functionals, and a hybrid too can misplace such a shell.", "Only the nearest neighbours are listed, so longer bonds may be left out.", "The remaining notes are on the crystal's structure and ground state.", "The ground state's two gaps alone don't show whether spin–orbit coupling has inverted the bands.", "Without spin–orbit coupling, a narrow gap in r²SCAN+rVV10 of a compound of Sb, Te, Hg or Tl can be too wide as well as too narrow.", "With spin–orbit coupling a gap in r²SCAN+rVV10 is usually too narrow, unless the bands are inverted, so it needn't be nearer the real one than the gap without."], "caution": "Some of these results are doubtful; see the notes after them.", "values": {"host_band_gap_eV": 0.97, "stable_charges": [0], "transition_levels": []}, "structure": {"cell": {"a": 4.439, "c": 6.341}, "sites": [["Hg", "1a", 0, 0, 0], ["Zn", "1c", 0.5, 0.5, 0.5], ["Te", "2g", 0, 0.5, 0.2717]], "relaxed_in": "r²SCAN+rVV10", "starting_structure": "a calculated one from the Materials Project"}, "ground_state": {"method": "r²SCAN+rVV10", "program": "our DFT code", "energy_above_hull_meV_per_atom": 11, "magnetic_order": "none"}, "notes_on_the_results": {"notes": ["Charges from +3 to −3 were calculated, in a supercell of 48 atoms whose images lie 11.8 Å apart. There, at one mean-value k-point, away from Γ, VASP relaxed 35 defect structures with PBEsol, and then, with r²SCAN+rVV10, the best at each charge that the defect held. A relaxation stops, often at its first step in the second functional, once it is predicted to gain under 4 meV more in the first or 8 meV in the second, and that gain is counted. One that runs out of steps may have up to 50 meV left. The size correction (after Kumagai and Oba) uses a static permittivity of 14.2 to 17.1 by axis. Across a direct gap of only 0.54 eV that permittivity may be too large, and so the correction too small.", "VASP then ran HSE06 on two of the defect's structures and on the perfect cell, with the atoms held. Those are the states that were stable in r²SCAN or might become so, with any other spin that lay lowest in PBEsol but that neither of the two could hold, and the hybrid hasn't tested any other charge. The valence-band top is the perfect cell's highest level, moved by r²SCAN's step from its k-point to the true top, and the gap of 1.0 eV is HSE06's by our DFT code. These values leave out spin–orbit coupling, which narrows the ground state's gap by 0.25 eV.", "The defect is neutral at every Fermi level, with no level found in the gap. No positive state was found to be stable in the gap. No negative state was found to be stable in the gap (though the crossing (0/−1) lies only 0.21 eV inside the conduction band).", "Counting from the valence-band top, the study from r²SCAN+rVV10's energies, in the same gap, has (0/−1) at 0.96 eV.", "At a charge of 0, with three unpaired electrons and 92% of the atoms' spin on one Co, it has 4 Te at 2.59 Å, where Zn had 4 Te at 2.65 Å.", "The remaining notes are on the crystal's structure and ground state.", "Another structure of this formula, one built by analogy in space group I-42d, lies 8 meV per atom below the crystal."]}, "run_times": {"this_property": ["Our DFT code, r²SCAN single point, 2 runs (4 atoms): 7 s (72 k-points) and 8 s (294 k-points) on 4 vCPUs (AMD EPYC).", "Our DFT code, r²SCAN single point with band energies, 2 runs (4 atoms, 245 k-points): 7 s (bands at 3 k-points) and 15 s (bands at 100 k-points) on 4 vCPUs (AMD EPYC).", "Our DFT code, HSE06 single point (4 atoms, 108 k-points): 26 s on 16 vCPUs (Intel Xeon).", "Our DFT code, r²SCAN single point with band energies (4 atoms, 245 k-points, bands at 4 k-points): 8 s on 4 vCPUs (Intel Xeon).", "Our DFT code, r²SCAN DFPT Γ-point phonons, permittivity and Born charges with their ground state (4 atoms, 294 k-points, further k-points of its own for the field's response): 88 s on 16 vCPUs (Intel Xeon).", "pydefect, finite-size charge corrections, 42 runs: 2 to 4 s each on 4 vCPUs, summing to 2.0 min.", "Its runs, timed or not, include those on the perfect crystal, and the semilocal search for the defect's structures."]}}